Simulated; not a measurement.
{"formula": "BaLa3Mn4O12", "space_group": "Im-3m", "property": "Bader charges", "method": {"name": "r²SCAN+U (U = 1.7 eV on Mn), with Bader's analysis of the density", "program": "our DFT code", "known_error": "In our tests on over 100 crystals, our DFT code's and VASP's mean charges of an element differed by 0.01 e in the median, and by about 0.3 e at most, in perchlorates, where our DFT code's match a calculation with all the electrons."}, "notes": ["A Bader charge is not an oxidation state: in a salt it's usually smaller, and in an alloy it also counts how the atoms share the space.", "Our own script averages the atoms' charges, and gives any maximum of the density on a bond between two like atoms of a non-metal or metalloid to those atoms.", "Electrons between the atoms, as in an electride, count as an atom's unless the density has a maximum there.", "The remaining notes are on the crystal's structure and ground state.", "r²SCAN+U can choose the wrong magnetic order, or give one to a crystal that really has none."], "caution": "The crystal's structure or ground state is in some doubt; see the notes after the results.", "values": {"mean_charges_e": {"Ba": 1.56, "La": 2.18, "Mn": 1.85, "O": -1.29}, "mean_basin_volumes_Å3": {"Ba": 20.1, "La": 17.6, "Mn": 7.0, "O": 11.5}}, "structure": {"cell": {"a": 7.813}, "sites": [["Ba", "2a", 0, 0, 0], ["La", "6b", 0, 0.5, 0.5], ["Mn", "8c", 0.25, 0.25, 0.25], ["O", "24h", 0, 0.2563, 0.2563]], "relaxed_in": "r²SCAN+U (U = 1.7 eV on Mn)", "starting_structure": "a calculated one from the Alexandria database"}, "ground_state": {"method": "r²SCAN+U", "program": "our DFT code", "energy_above_hull_meV_per_atom": 7, "magnetic_order": "ferromagnetic"}, "notes_on_the_results": {"notes": ["The remaining notes are on the crystal's structure and ground state.", "The crystal lies 7 meV per atom above another structure of this formula, one from the Materials Project in space group R-3c.", "The Mn ions lie on a symmetry axis and, by a rough count from the net moment, may have their d level partly filled, and no run started from a Jahn–Teller distortion that alternates from ion to ion. So r²SCAN+U could have missed a gap that needs such a distortion, or an order of the orbitals or charges.", "The crystal comes out as a metal with its U, which suits insulators: a U favours moments, and an order of charges or orbitals that would open a gap can be missed."]}, "run_times": {"this_property": ["Our DFT code, r²SCAN+U single point with Bader charges (20 atoms, 8×8×8 k-mesh, spin-polarised): 25 s on 16 vCPUs (Intel Xeon)."]}}